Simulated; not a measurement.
{"formula": "GdBiCu2O2S2", "space_group": "P4mm", "property": "effective masses", "method": {"name": "r²SCAN without spin–orbit coupling or phonons, as the bare bands' conductivity masses, averaged over each edge's carriers at 300 K", "program": "The DFT code and BoltzTraP2 26.3.1", "known_error": "We have no test on magnets, whose masses depend strongly on the functional."}, "notes": ["A carrier's mass is the harmonic mean over directions.", "The distance to the next band is the least at one k-point, among the states within 0.1 eV of the edge.", "Spin–orbit coupling on its heavy atoms can change the masses markedly.", "The moments are held in their order, which a real crystal may have lost at 300 K. Another order, even of nearly the same energy, can halve or double a heavy mass.", "The remaining notes are on the crystal's structure and ground state.", "r²SCAN binds monovalent Cu in oxides too weakly against divalent Cu and the metal, by about 0.1 eV for each Cu atom in our test against measurement. So it makes Cu₂O unstable against CuO and Cu, though the real one is stable.", "With spin–orbit coupling a gap in r²SCAN is usually too narrow, so it needn't be nearer the real one than the gap without.", "r²SCAN can choose the wrong magnetic order, or give one to a crystal that really has none."], "structure": {"cell": {"a": 3.844, "c": 8.521}, "sites": [["Gd", "1a", 0, 0, 0], ["Bi", "1b", 0.5, 0.5, 0.2894], ["Cu", "2c", 0.5, 0, 0.6583], ["O", "2c", 0.5, 0, 0.1475], ["S", "1a", 0, 0, 0.4978], ["S", "1b", 0.5, 0.5, 0.8322]], "relaxed_in": "r²SCAN", "starting_structure": "a calculated one from the Open Quantum Materials Database"}, "values": {"electron_mass_mₑ": 0.3, "electron_masses_by_direction_mₑ": {"in the ab plane": 0.23, "along c": 0.71}, "electron_density_of_states_mass_mₑ": 0.33, "effective_density_of_conduction_states_at_300_K_per_cm3": 4.7e+18, "distance_to_the_next_conduction_band_of_its_spin_eV": 1.05, "hole_mass_mₑ": 3.0, "hole_masses_by_direction_mₑ": {"in the ab plane": 2.3, "along c": 7.0}, "hole_density_of_states_mass_mₑ": 9.3, "effective_density_of_valence_states_at_300_K_per_cm3": 7.1e+20, "distance_to_the_next_valence_band_of_its_spin_eV": 0.0}, "ground_state": {"method": "r²SCAN", "program": "dft", "energy_above_hull_meV_per_atom": 4, "magnetic_order": "antiferromagnetic"}, "notes_on_the_results": {"notes": ["Two bands of one spin meet at the valence top, to within 5 meV.", "The magnetic cell is twice as large as the crystal's primitive cell. That folds the bands, so the next band can be the same one, brought from another wavevector.", "The remaining notes are on the crystal's structure and ground state.", "At its size, the gap in r²SCAN is typically 20 to 40% too narrow, by our tests, and can be under half the real one."]}, "run_times": {"this_property": ["r²SCAN single point with band energies, 6 runs (16 atoms, 150 k-points, spin-polarised): from 20 s (bands at 32 k-points) to 1.7 min (bands at 320 k-points) on 16 vCPUs (AMD EPYC), summing to 6.5 min.", "r²SCAN single point with band energies (16 atoms, 150 k-points, bands at 1 k-point, spin-polarised): 51 s on 4 vCPUs (AMD EPYC).", "BoltzTraP2, band interpolation and Boltzmann transport (16 atoms, 10 bands, 554 irreducible k-points): 12 s on 4 vCPUs (Intel Xeon).", "Together these used 1.8 vCPU-hours."]}}